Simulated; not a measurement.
{"formula": "YPd4Ag", "space_group": "F-43m", "property": "relaxed structure and formation energy", "method": {"name": "r²SCAN", "program": "dft", "known_error": "On alloys and other crystals with few anions or none in our tests, it missed measured formation enthalpies by 0.05 eV per atom and volumes by 1.5% on average. Its competing phases and elements may have used any of our builds. Put on one zero, their energies agreed within 0.13 meV per atom in nine of ten, but about one magnetic run in fifty ended in another state."}, "notes": ["A learned potential took the relaxation's first steps, and DFT finished it. No distortion of lower symmetry was looked for, except any that an order of spins or orbitals brings, so the crystal may be unstable against one.", "The hull is built from a list of measured and predicted phases of these elements, in the same method. Most of those were relaxed by a learned potential and then loosely by DFT, which in a few left the potential's cell as it was.", "In our tests the cohesive energies of 22 transition metals missed by 0.4 eV per atom on average, and a compound carries its elements' errors in proportion.", "The states at the Fermi level are averaged over about 0.1 eV.", "The formation energy is relative to hcp Y (ferromagnetic in r²SCAN, unlike the real metal; the moments lower that metal by about 40 meV per Y atom), fcc Pd (ferromagnetic in r²SCAN, unlike the real metal; the moments lower that metal by about 10 meV per Pd atom) and fcc Ag.", "Our list of phases has no other structure of this formula, so none was compared."], "values": {"formation_energy_eV_per_atom": -0.558, "energy_above_hull_meV_per_atom": 56, "cohesive_energy_eV_per_atom": 4.46, "band_gap_eV": 0.0, "states_at_fermi_level_per_eV_per_atom": 0.76, "unenhanced_sommerfeld_coefficient_mJ_per_K2_per_mol_of_atoms": 1.79, "density_g_per_cm3": 9.86, "volume_Å3_per_atom": 17.47, "magnetic_order": "none", "dimensions_of_bonding": 3, "is_polar": false, "nearest_neighbours_Å": {"Pd–Pd": 2.64, "Pd–Ag": 3.1, "Y–Pd": 3.1}, "neighbours": {"Y": "12 Pd at 3.10 Å and 4 Ag at 3.24 Å", "Pd": "6 Pd (3 at 2.64 and 3 at 2.66 Å), 3 Ag at 3.10 Å and 3 Y at 3.10 Å [icosahedron]", "Ag": "12 Pd at 3.10 Å and 4 Y at 3.24 Å"}, "lowest_mixture_of_other_formulas": [{"formula": "YPd3", "space_group": "Pm-3m", "share_of_atoms": 0.667, "formation_energy_eV_per_atom": -0.883, "structure_is_from": "the Materials Project"}, {"formula": "PdAg", "space_group": "R-3m", "share_of_atoms": 0.333, "formation_energy_eV_per_atom": -0.076, "structure_is_from": "the Materials Project"}], "energy_above_that_mixture_meV_per_atom": 56}, "structure": {"cell": {"a": 7.484}, "sites": [["Y", "4a", 0, 0, 0], ["Pd", "16e", 0.6246, 0.6246, 0.6246], ["Ag", "4c", 0.25, 0.25, 0.25]], "relaxed_in": "r²SCAN", "before_relaxation": {"source": "a calculated one from the Alexandria database", "space_group": "F-43m", "cell": {"a": 7.56}, "sites": [["Y", "4a", 0, 0, 0], ["Pd", "16e", 0.6248, 0.6248, 0.6248], ["Ag", "4c", 0.25, 0.25, 0.25]]}}, "notes_on_the_results": {"notes": ["No lower state came from starting with parallel or opposed spins."]}, "run_times": {"relaxation_and_ground_state": ["The learned potential PET-MAD, first guess at the structure, which DFT may not use (6 atoms): 13 s on 4 vCPUs (AMD EPYC).", "r²SCAN single point, 12 runs: from 5 s (6 atoms, 432 k-points, light settings) to 32 s (12 atoms, 256 k-points, spin-polarised, light settings) on 4 vCPUs (AMD EPYC), summing to 2.7 min.", "r²SCAN single point (12 atoms, 216 k-points, spin-polarised, light settings): 13 s on 16 vCPUs (AMD EPYC).", "r²SCAN relaxation (6 atoms, 7×7×7 k-mesh, 5 steps): 10 s on 4 vCPUs (AMD EPYC).", "r²SCAN single point with band energies (6 atoms, 432 k-points, bands at 83 k-points): 12 s on 4 vCPUs (AMD EPYC).", "Together these used 16 vCPU-minutes."]}}